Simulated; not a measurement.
{"formula": "C26H34N8NiO6S2", "space_group": "P-1", "property": "effective masses", "method": {"name": "r²SCAN+rVV10 without spin–orbit coupling or phonons, as the bare bands' conductivity masses, averaged over each edge's carriers at 300 K", "program": "The DFT code and BoltzTraP2 26.3.1"}, "notes": ["A carrier's mass is the harmonic mean over directions.", "The distance to the next band is the least at one k-point, among the states within 0.1 eV of the edge.", "A density-of-states mass is that of one band with both spins which would hold as many carriers.", "The moments are held in their order, which a real crystal may have lost at 300 K. Another order, even of nearly the same energy, can halve or double a heavy mass.", "Values are capped at 50 mₑ. A heavier mass is only rough, and the interpolation's noise can make it far too light.", "Coordinates of k are in the reciprocal axes of the conventional cell.", "The remaining notes are on the crystal's structure and ground state.", "Without a U, the gap in r²SCAN+rVV10 of a compound with moments on an open d shell can be several times too narrow.", "r²SCAN+rVV10 can choose the wrong magnetic order, or give one to a crystal that really has none."], "caution": "Some of these results are doubtful; see the notes after them.", "structure": {"cell": {"a": 7.095, "b": 9.708, "c": 11.229, "alpha": 96.5, "beta": 106.57, "gamma": 98.95}, "sites": [["N", "2i", 0.1095, 0.3685, 0.2178], ["N", "2i", 0.1622, 0.1623, 0.9435], ["N", "2i", 0.2359, 0.897, 0.0278], ["N", "2i", 0.3722, 0.775, 0.5552], ["H", "2i", 0.0443, 0.6369, 0.647], ["H", "2i", 0.0206, 0.6417, 0.9742], ["H", "2i", 0.0492, 0.4924, 0.8772], ["H", "2i", 0.087, 0.5338, 0.3482], ["H", "2i", 0.1063, 0.2583, 0.2106], ["H", "2i", 0.0993, 0.1455, 0.4136], ["H", "2i", 0.2238, 0.4068, 0.4152], ["H", "2i", 0.2092, 1.003, 0.5793], ["H", "2i", 0.2203, 0.8835, 0.8392], ["H", "2i", 0.3026, 0.6477, 0.8115], ["H", "2i", 0.3096, 0.5457, 0.2031], ["H", "2i", 0.3179, 0.381, 0.1173], ["H", "2i", 0.3692, 0.6446, 0.973], ["H", "2i", 0.4252, 0.4181, 0.2849], ["H", "2i", 0.4301, 0.7477, 0.3335], ["H", "2i", 0.4449, 0.8065, 0.1443], ["H", "2i", 0.4611, 0.8834, 0.9402], ["Ni", "1a", 0, 0, 0], ["C", "2i", 0.0572, 0.6066, 0.8892], ["C", "2i", 0.0926, 0.4217, 0.3429], ["C", "2i", 0.1674, 0.0561, 0.3952], ["C", "2i", 0.1859, 0.0223, 0.2732], ["C", "2i", 0.1925, 0.2225, 0.8632], ["C", "2i", 0.2271, 0.9766, 0.4874], ["C", "2i", 0.265, 0.6813, 0.8964], ["C", "2i", 0.2844, 0.9075, 0.252], ["C", "2i", 0.3008, 0.843, 0.9214], ["C", "2i", 0.3055, 0.4334, 0.2049], ["C", "2i", 0.3137, 0.8609, 0.4621], ["C", "2i", 0.3263, 0.8683, 0.1355], ["C", "2i", 0.349, 0.8307, 0.3474], ["O", "2i", 0.1203, 0.0941, 0.186], ["O", "2i", 0.3403, 0.8021, 0.6574], ["O", "2i", 0.4514, 0.6744, 0.531], ["S", "2i", 0.2367, 0.3072, 0.7541]], "relaxed_in": "r²SCAN+rVV10", "starting_structure": "a measured one from the Crystallography Open Database"}, "values": {"electron_mass_mₑ": 38, "electron_masses_by_direction_mₑ": {"at 2° from [110]": 16, "at 8° from [101]": "over 50", "at 7° from [1−1−1]": "over 50"}, "electron_density_of_states_mass_mₑ": 12, "effective_density_of_conduction_states_at_300_K_per_cm3": 1.1e+21, "conduction_bottom_at": "Γ", "distance_to_the_next_conduction_band_of_its_spin_eV": 0.03, "distance_to_the_conduction_bottom_of_the_other_spin_eV": 0.01, "hole_mass_mₑ": "over 50", "hole_masses_by_direction_mₑ": {"at 5° from b": 30, "at 4° from [10−1]": "over 50", "at 28° from [101]": "over 50"}, "hole_density_of_states_mass_mₑ": 8.8, "effective_density_of_valence_states_at_300_K_per_cm3": 6.5e+20, "valence_top_at": "zone-boundary point k = (0, 0.5, 0)", "distance_to_the_next_valence_band_of_its_spin_eV": 0.44, "distance_to_the_valence_top_of_the_other_spin_eV": 0.34}, "ground_state": {"method": "r²SCAN+rVV10", "program": "dft", "energy_above_hull_meV_per_atom": 272, "magnetic_order": "ferromagnetic", "kind_of_order_is_decided_in_this_method": false}, "notes_on_the_results": {"notes": ["Electrons, whose edge lies at Γ: 15.5 mₑ at 2° from [110], 91 at 8° from [101] and 240 at 7° from [1−1−1], with a harmonic mean of 37.5. Their density-of-states mass, that of one band with both spins which would hold as many carriers as all their valleys do, is 12.2 mₑ. At the edge's own wavevector, the next band of its spin lies 0.16 eV higher. Among the states within 0.1 eV of the edge, that vertical distance falls to about 0.03 eV. The other spin's edge lies about 0.01 eV higher.", "Holes, whose edge lies at the zone-boundary point k = (0, 0.5, 0): 30.5 mₑ at 5° from b, 110 at 4° from [10−1] and 160 at 28° from [101], with a harmonic mean of 62. Their density-of-states mass, that of one band with both spins which would hold as many carriers as all their valleys do, is 8.77 mₑ. At the edge's own wavevector, the next band of its spin lies 0.56 eV lower. Among the states within 0.1 eV of the edge, that vertical distance falls to about 0.44 eV. The other spin's edge lies about 0.34 eV lower.", "The gap of these bands, 1.57 eV, is well under HSE06's, 2.82, but HSE06 can overstate the gaps of such compounds, so either may be the nearer.", "The remaining notes are on the crystal's structure and ground state.", "Its volume ends 7% smaller than in the measured structure from which it began. The calculation leaves out thermal and zero-point expansion.", "The magnetic order is undecided, since the lowest states are too close to rank with confidence. The spins lie 7.1 Å or more apart and hardly couple, so they would be paramagnetic at all but the lowest temperatures."], "on_the_method": {"known_error": "We have no test on magnets or on crystals of molecules or on bands as narrow as its electrons' and holes', whose masses depend strongly on the functional, and whose real carriers often hop as small polarons."}}, "run_times": {"this_property": ["r²SCAN+rVV10 single point with band energies, 5 runs (77 atoms, 72 k-points, spin-polarised): from 58 s (bands at 1 k-point) to 5.7 min (bands at 320 k-points) on 16 vCPUs (Intel Xeon), summing to 14 min.", "BoltzTraP2, band interpolation and Boltzmann transport (77 atoms, 8 bands, 43 irreducible k-points): 3 s on 4 vCPUs (AMD EPYC).", "Together these used 3.6 vCPU-hours."]}}